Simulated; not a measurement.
{"formula": "Ba3CrS5", "space_group": "P6_3/mcm", "property": "surface energy and work function", "of": {"face": "(1 0 -1 0)", "termination": "Ba, with S at 0.38 Å beneath it as cut"}, "method": {"name": "r²SCAN on a slab", "program": "dft", "known_error": "In our r²SCAN tests on four faces of Fe and Ni, work functions were 0.25 to 1.0 eV too low, and Fe's mean surface energy matched measurement; other magnets' are untested."}, "notes": ["The slab was started in the crystal's magnetic order, and no other was tried at the face.", "The surface stress is rough: in our test on one face of a metal, it went from 0.8 to 1.9 N/m with the mesh and the thickness.", "The moments are sizes, for each element's outermost atoms, however deep those lie. Each is within a sphere whose radius is about 0.4 of its atom's shortest bond, so a change in that bond at the face changes the value by that alone.", "The cut breaks 14.2 Ba–S (3.26 Å) bonds per nm², besides 7.1 Ba–S (3.77 Å) contacts, for the two new faces together.", "The slab is bare and stoichiometric. A learned potential (PET-OMat) chose its cut and starting positions, from which r²SCAN relaxed it. A reconstruction may have been missed, and no other thickness was tried.", "The remaining notes are on the crystal's structure and ground state.", "Without a U, r²SCAN can turn an insulating sulfide or selenide with moments into a metal, as r²SCAN did GaV₄S₈ in our tests, though most such metals had no gap in HSE06 either.", "r²SCAN can give a metal moments that are too large, or that the real one lacks, and can choose the wrong order."], "caution": "Some of these results are doubtful; see the notes after them.", "values": {"surface_energy_J_per_m2": 0.46, "work_function_eV": 1.93, "tensile_surface_stress_averaged_over_directions_N_per_m": 0.0, "outer_atoms_move_out_from_slab_middle_A": {"Ba": -0.12}, "moment_within_spheres_of_topmost_atoms_μB": {"Cr": 2.72}, "their_moment_within_spheres_in_the_crystal_μB": {"Cr": 2.72}}, "structure": {"cell": {"a": 9.222, "c": 6.099}, "sites": [["Ba", "6g", 0.3813, 0, 0.25], ["Cr", "2b", 0, 0, 0], ["S", "4d", "1/3", "2/3", 0], ["S", "6g", 0.7899, 0, 0.25]], "relaxed_in": "r²SCAN", "starting_structure": "a measured one from the Crystallography Open Database", "slab": {"atoms": 36, "thickness_A": 16.0, "surface_cell": {"a": 6.1, "b": 9.22, "gamma": 90.0}}}, "ground_state": {"method": "r²SCAN", "program": "dft", "energy_above_hull_meV_per_atom": 73, "magnetic_order": "ferrimagnetic"}, "notes_on_the_results": {"notes": ["The final run lies 0.02 J/m² above the end of the relaxation, so it may be in another state of its spins or orbitals, in which the atoms weren't relaxed.", "The final run leaves forces of up to 0.10 eV/Å, so the moves are rough.", "The remaining notes are on the crystal's structure and ground state.", "The crystal's relaxation began in space group P6_3cm with 18 atoms in the primitive cell, and ended within 0.03 Å of the higher symmetry of space group P6_3/mcm."]}, "run_times": {"this_property": ["The learned potential PET-OMat, first guess at the structure, which DFT may not use (18 atoms): 9 s on 4 vCPUs (AMD EPYC).", "The learned potential PET-OMat, screening and relaxations of candidate slabs, 4 runs (at most 96 atoms): from 82 s (1 face) to 6.2 min (12 faces) on 16 vCPUs (AMD EPYC), summing to 11 min.", "r²SCAN relaxation in a fixed cell, 4 runs (spin-polarised, cell with vacuum): from 80 s (36 atoms, 24 k-points, 4 steps) to 7.0 min (54 atoms, 18 k-points, 10 steps) on 16 vCPUs (AMD EPYC), summing to 18 min.", "r²SCAN single point, 7 runs (spin-polarised): from 2.4 min (36 atoms, 54 k-points, cell with vacuum) to 6.7 min (90 atoms, 20 k-points, cell with vacuum) on 16 vCPUs (AMD EPYC), summing to 27 min.", "r²SCAN single point with band energies (90 atoms, 20 k-points, bands at 12 k-points, spin-polarised, cell with vacuum): 9.8 min on 16 vCPUs (AMD EPYC).", "Together these used 18 vCPU-hours.", "These runs were for 4 cuts of its faces together."]}}